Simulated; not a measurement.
{"material": "amorphous Ge₀.₈Ba₀.₂O₁.₈ on GaN", "family": "amorphous insulators on GaN and silicon carbide", "design": {"channel": "GaN", "host": "Ge", "guest": "Ba", "share": 0.2, "nitrogen": 0}, "what": "one periodic stack of amorphous Ge₀.₈Ba₀.₂O₁.₈ and GaN(0001), with two interfaces", "formula": "Ba8Ga120Ge32H18N120O81", "method": "Quenched from the melt with the learned potential PET-MAD, and partly relaxed in r²SCAN with the channel's inner planes held. The barriers use this stack's line-up, HSE06 edges for the channel, and dielectric-dependent PBE0 edges for the vibrating glass. The channel is two mirrored halves, whose backs are capped with hydrogen and face each other across a gap.", "check_against_measurements": {"summary": "Barriers for holes were compared with 18 photoemission values from three groups, mostly of simple oxides on GaN. A change of insulator within one group's values was 0.63 eV off, against 1.03 eV for predicting no change, but among the metal oxides alone it was hardly better than predicting no change. Barriers for electrons failed the same check (1.6 eV off, no better than no change), and oxynitrides, the interface's own dipole and the other properties are unchecked.", "properties": {"barrier for holes": {"bar": "missed, with an error in a change of 0.63 eV, where 0.5 was allowed and predicting no change gives 1.03", "least_change_taken_as_resolved": "0.65 eV"}}, "failed": {"barrier for electrons": "an error in a change of 1.63 eV, against a bar of 0.50 and 1.60 for predicting no change"}}, "known_limit": "Against 12 measured cases on GaN and SiC, ten of this method's conduction edges were within about 0.8 eV, as often high as low. MgO's was about 3 eV too low, and that of an oxide of Al and Ti 1.5 eV too high. So a change in the barrier for electrons between insulators was no better than predicting none.", "caveats": ["By our own rule, a cell is partly crystallised if its cations' strongest Bragg peak is over half a perfect crystal's. Glassy ones have 0.15 to 0.4 of it, and some lie between.", "The hybrid's gaps of these glasses can miss those of real films by about 2 eV either way. Silica's is 9.9 eV against a measured 8.9 (Afanas'ev and Stesmans, 2000), and MgO's barriers on GaN are 2.3 eV for holes and 0.1 for electrons, against a measured 1.2 and 2.8 (Supardan and colleagues, 2019)."], "quench_ps": 13.8, "partly_crystallised": false, "strongest_bragg_peak_of_the_cations": 0.271, "barriers_ev": {"electrons": 1.664, "holes": 1.196}, "r2scan_gap_at_one_k_point_ev": 1.436, "largest_force_left_ev_angstrom": 0.08, "structure_from_learned_potential": {"lattice_angstrom": [[9.567, 5.524, 0.0], [-9.567, 5.524, 0.0], [0.0, 0.0, 49.15]], "sites_fractional": [["Ga", 0.0058, 0.5024, 0.5702], ["Ga", 0.1704, 0.8309, 0.5716], ["Ga", 0.0094, 0.0027, 0.5716], ["Ga", 0.1723, 0.3359, 0.5692], ["Ga", 0.3421, 0.6684, 0.5701], ["Ga", 0.3382, 0.1707, 0.568], ["Ga", 0.5024, 0.5033, 0.571], ["Ga", 0.6745, 0.8408, 0.5704], ["Ga", 0.5034, 0.0021, 0.5719], ["Ga", 0.674, 0.3348, 0.5707], ["Ga", 0.8313, 0.6689, 0.5735], ["Ga", 0.8397, 0.1681, 0.5714], ["N", 0.1738, 0.6672, 0.5575], ["N", 0.3348, 0.0007, 0.5582], ["N", 0.1714, 0.1688, 0.5569], ["N", 0.3379, 0.5005, 0.5568], ["N", 0.5071, 0.8397, 0.5575], ["N", 0.5064, 0.3365, 0.5574], ["N", 0.6685, 0.6695, 0.5582], ["N", 0.8452, 0.0063, 0.5573], ["N", 0.6709, 0.1667, 0.5585], ["N", 0.8382, 0.5058, 0.559], ["N", 0.0018, 0.8302, 0.5591], ["N", 0.0039, 0.3356, 0.5569], ["Ga", 0.1677, 0.6666, 0.5181], ["Ga", 0.3336, 0.9994, 0.5182], ["Ga", 0.1662, 0.1664, 0.5176], ["Ga", 0.3338, 0.4998, 0.5177], ["Ga", 0.5012, 0.8345, 0.5181], ["Ga", 0.5012, 0.3344, 0.5179], ["Ga", 0.6671, 0.6669, 0.5185], ["Ga", 0.8352, 0.0013, 0.5181], ["Ga", 0.6674, 0.1665, 0.5186], ["Ga", 0.8341, 0.5016, 0.5187], ["Ga", 0.9998, 0.8324, 0.5189], ["Ga", 0.9999, 0.3332, 0.5179], ["N", 0.0, 0.5, 0.505], ["N", 0.1667, 0.8333, 0.505], ["N", 0.0, 0.0, 0.505], ["N", 0.1667, 0.3333, 0.505], ["N", 0.3333, 0.6667, 0.505], ["N", 0.3333, 0.1667, 0.505], ["N", 0.5, 0.5, 0.505], ["N", 0.6667, 0.8333, 0.505], ["N", 0.5, 0.0, 0.505], ["N", 0.6667, 0.3333, 0.505], ["N", 0.8333, 0.6667, 0.505], ["N", 0.8333, 0.1667, 0.505], ["Ga", 0.0, 0.5, 0.4652], ["Ga", 0.1667, 0.8333, 0.4652], ["Ga", 0.0, 0.0, 0.4652], ["Ga", 0.1667, 0.3333, 0.4652], ["Ga", 0.3333, 0.6667, 0.4652], ["Ga", 0.3333, 0.1667, 0.4652], ["Ga", 0.5, 0.5, 0.4652], ["Ga", 0.6667, 0.8333, 0.4652], ["Ga", 0.5, 0.0, 0.4652], ["Ga", 0.6667, 0.3333, 0.4652], ["Ga", 0.8333, 0.6667, 0.4652], ["Ga", 0.8333, 0.1667, 0.4652], ["N", 0.1667, 0.6667, 0.4521], ["N", 0.3333, 1.0, 0.4521], ["N", 0.1667, 0.1667, 0.4521], ["N", 0.3333, 0.5, 0.4521], ["N", 0.5, 0.8333, 0.4521], ["N", 0.5, 0.3333, 0.4521], ["N", 0.6667, 0.6667, 0.4521], ["N", 0.8333, 1.0, 0.4521], ["N", 0.6667, 0.1667, 0.4521], ["N", 0.8333, 0.5, 0.4521], ["N", 0.0, 0.8333, 0.4521], ["N", 1.0, 0.3333, 0.4521], ["Ga", 0.1667, 0.6667, 0.4123], ["Ga", 0.3333, 1.0, 0.4123], ["Ga", 0.1667, 0.1667, 0.4123], ["Ga", 0.3333, 0.5, 0.4123], ["Ga", 0.5, 0.8333, 0.4123], ["Ga", 0.5, 0.3333, 0.4123], ["Ga", 0.6667, 0.6667, 0.4123], ["Ga", 0.8333, 1.0, 0.4123], ["Ga", 0.6667, 0.1667, 0.4123], ["Ga", 0.8333, 0.5, 0.4123], ["Ga", 0.0, 0.8333, 0.4123], ["Ga", 1.0, 0.3333, 0.4123], ["N", 0.0, 0.5, 0.3993], ["N", 0.1667, 0.8333, 0.3993], ["N", 0.0, 0.0, 0.3993], ["N", 0.1667, 0.3333, 0.3993], ["N", 0.3333, 0.6667, 0.3993], ["N", 0.3333, 0.1667, 0.3993], ["N", 0.5, 0.5, 0.3993], ["N", 0.6667, 0.8333, 0.3993], ["N", 0.5, 0.0, 0.3993], ["N", 0.6667, 0.3333, 0.3993], ["N", 0.8333, 0.6667, 0.3993], ["N", 0.8333, 0.1667, 0.3993], ["Ga", 0.0, 0.5, 0.3595], ["Ga", 0.1667, 0.8333, 0.3595], ["Ga", 0.0, 0.0, 0.3595], ["Ga", 0.1667, 0.3333, 0.3595], ["Ga", 0.3333, 0.6667, 0.3595], ["Ga", 0.3333, 0.1667, 0.3595], ["Ga", 0.5, 0.5, 0.3595], ["Ga", 0.6667, 0.8333, 0.3595], ["Ga", 0.5, 0.0, 0.3595], ["Ga", 0.6667, 0.3333, 0.3595], ["Ga", 0.8333, 0.6667, 0.3595], ["Ga", 0.8333, 0.1667, 0.3595], ["N", 0.1667, 0.6667, 0.3465], ["N", 0.3333, 1.0, 0.3465], ["N", 0.1667, 0.1667, 0.3465], ["N", 0.3333, 0.5, 0.3465], ["N", 0.5, 0.8333, 0.3465], ["N", 0.5, 0.3333, 0.3465], ["N", 0.6667, 0.6667, 0.3465], ["N", 0.8333, 1.0, 0.3465], ["N", 0.6667, 0.1667, 0.3465], ["N", 0.8333, 0.5, 0.3465], ["N", 0.0, 0.8333, 0.3465], ["N", 1.0, 0.3333, 0.3465], ["H", 0.3333, 1.0, 0.3257], ["H", 0.1667, 0.1667, 0.3257], ["H", 0.3333, 0.5, 0.3257], ["H", 0.5, 0.8333, 0.3257], ["H", 0.6667, 0.6667, 0.3257], ["H", 0.6667, 0.1667, 0.3257], ["H", 0.8333, 0.5, 0.3257], ["H", 0.0, 0.8333, 0.3257], ["H", 1.0, 0.3333, 0.3257], ["Ga", 0.9917, 0.4935, 0.9998], ["Ga", 0.169, 0.8382, 0.0065], ["Ga", 0.9975, 0.0068, 0.9986], ["Ga", 0.1658, 0.3409, 0.9983], ["Ga", 0.3359, 0.6675, 0.0056], ["Ga", 0.3327, 0.1718, 0.9989], ["Ga", 0.5027, 0.5014, 0.0001], ["Ga", 0.6697, 0.8346, 0.0004], ["Ga", 0.5031, 0.0081, 0.9969], ["Ga", 0.6633, 0.3321, 0.9983], ["Ga", 0.8326, 0.6663, 0.001], ["Ga", 0.8268, 0.1639, 0.0022], ["N", 0.1653, 0.6662, 0.012], ["N", 0.3342, 0.0045, 0.0132], ["N", 0.1663, 0.173, 0.0116], ["N", 0.3347, 0.5013, 0.0135], ["N", 0.5004, 0.8388, 0.0116], ["N", 0.4984, 0.3345, 0.0132], ["N", 0.6671, 0.6674, 0.0144], ["N", 0.8328, 0.9987, 0.0145], ["N", 0.6619, 0.1676, 0.0139], ["N", 0.8303, 0.4987, 0.0131], ["N", 0.0015, 0.8387, 0.0123], ["N", 0.9982, 0.3321, 0.0133], ["Ga", 0.1652, 0.6649, 0.0539], ["Ga", 0.3362, 0.0032, 0.0531], ["Ga", 0.1669, 0.1676, 0.0518], ["Ga", 0.3337, 0.4979, 0.0534], ["Ga", 0.5025, 0.8367, 0.0527], ["Ga", 0.5005, 0.3334, 0.0524], ["Ga", 0.6662, 0.6663, 0.0532], ["Ga", 0.8335, 0.9997, 0.0533], ["Ga", 0.6658, 0.1674, 0.0528], ["Ga", 0.8318, 0.4987, 0.0526], ["Ga", 0.9981, 0.8345, 0.0531], ["Ga", 1.0, 0.3324, 0.0528], ["N", 0.0, 0.5, 0.0659], ["N", 0.1667, 0.8333, 0.0659], ["N", 0.0, 0.0, 0.0659], ["N", 0.1667, 0.3333, 0.0659], ["N", 0.3333, 0.6667, 0.0659], ["N", 0.3333, 0.1667, 0.0659], ["N", 0.5, 0.5, 0.0659], ["N", 0.6667, 0.8333, 0.0659], ["N", 0.5, 0.0, 0.0659], ["N", 0.6667, 0.3333, 0.0659], ["N", 0.8333, 0.6667, 0.0659], ["N", 0.8333, 0.1667, 0.0659], ["Ga", 0.0, 0.5, 0.1057], ["Ga", 0.1667, 0.8333, 0.1057], ["Ga", 0.0, 0.0, 0.1057], ["Ga", 0.1667, 0.3333, 0.1057], ["Ga", 0.3333, 0.6667, 0.1057], ["Ga", 0.3333, 0.1667, 0.1057], ["Ga", 0.5, 0.5, 0.1057], ["Ga", 0.6667, 0.8333, 0.1057], ["Ga", 0.5, 0.0, 0.1057], ["Ga", 0.6667, 0.3333, 0.1057], ["Ga", 0.8333, 0.6667, 0.1057], ["Ga", 0.8333, 0.1667, 0.1057], ["N", 0.1667, 0.6667, 0.1187], ["N", 0.3333, 1.0, 0.1187], ["N", 0.1667, 0.1667, 0.1187], ["N", 0.3333, 0.5, 0.1187], ["N", 0.5, 0.8333, 0.1187], ["N", 0.5, 0.3333, 0.1187], ["N", 0.6667, 0.6667, 0.1187], ["N", 0.8333, 1.0, 0.1187], ["N", 0.6667, 0.1667, 0.1187], ["N", 0.8333, 0.5, 0.1187], ["N", 0.0, 0.8333, 0.1187], ["N", 1.0, 0.3333, 0.1187], ["Ga", 0.1667, 0.6667, 0.1585], ["Ga", 0.3333, 1.0, 0.1585], ["Ga", 0.1667, 0.1667, 0.1585], ["Ga", 0.3333, 0.5, 0.1585], ["Ga", 0.5, 0.8333, 0.1585], ["Ga", 0.5, 0.3333, 0.1585], ["Ga", 0.6667, 0.6667, 0.1585], ["Ga", 0.8333, 1.0, 0.1585], ["Ga", 0.6667, 0.1667, 0.1585], ["Ga", 0.8333, 0.5, 0.1585], ["Ga", 0.0, 0.8333, 0.1585], ["Ga", 1.0, 0.3333, 0.1585], ["N", 0.0, 0.5, 0.1715], ["N", 0.1667, 0.8333, 0.1715], ["N", 0.0, 0.0, 0.1715], ["N", 0.1667, 0.3333, 0.1715], ["N", 0.3333, 0.6667, 0.1715], ["N", 0.3333, 0.1667, 0.1715], ["N", 0.5, 0.5, 0.1715], ["N", 0.6667, 0.8333, 0.1715], ["N", 0.5, 0.0, 0.1715], ["N", 0.6667, 0.3333, 0.1715], ["N", 0.8333, 0.6667, 0.1715], ["N", 0.8333, 0.1667, 0.1715], ["Ga", 0.0, 0.5, 0.2114], ["Ga", 0.1667, 0.8333, 0.2114], ["Ga", 0.0, 0.0, 0.2114], ["Ga", 0.1667, 0.3333, 0.2114], ["Ga", 0.3333, 0.6667, 0.2114], ["Ga", 0.3333, 0.1667, 0.2114], ["Ga", 0.5, 0.5, 0.2114], ["Ga", 0.6667, 0.8333, 0.2114], ["Ga", 0.5, 0.0, 0.2114], ["Ga", 0.6667, 0.3333, 0.2114], ["Ga", 0.8333, 0.6667, 0.2114], ["Ga", 0.8333, 0.1667, 0.2114], ["N", 0.1667, 0.6667, 0.2244], ["N", 0.3333, 1.0, 0.2244], ["N", 0.1667, 0.1667, 0.2244], ["N", 0.3333, 0.5, 0.2244], ["N", 0.5, 0.8333, 0.2244], ["N", 0.5, 0.3333, 0.2244], ["N", 0.6667, 0.6667, 0.2244], ["N", 0.8333, 1.0, 0.2244], ["N", 0.6667, 0.1667, 0.2244], ["N", 0.8333, 0.5, 0.2244], ["N", 0.0, 0.8333, 0.2244], ["N", 1.0, 0.3333, 0.2244], ["H", 0.3333, 1.0, 0.2451], ["H", 0.1667, 0.1667, 0.2451], ["H", 0.3333, 0.5, 0.2451], ["H", 0.5, 0.8333, 0.2451], ["H", 0.6667, 0.6667, 0.2451], ["H", 0.6667, 0.1667, 0.2451], ["H", 0.8333, 0.5, 0.2451], ["H", 0.0, 0.8333, 0.2451], ["H", 1.0, 0.3333, 0.2451], ["O", 0.7759, 0.0671, 0.7151], ["O", 0.17, 0.3033, 0.8115], ["O", 0.9024, 0.8662, 0.6522], ["Ge", 0.6484, 0.9552, 0.7375], ["Ba", 0.0452, 0.8482, 0.8241], ["Ge", 0.0619, 0.4206, 0.9418], ["O", 0.6797, 0.7705, 0.8721], ["O", 0.6581, 0.2483, 0.7612], ["Ge", 0.6088, 0.292, 0.6784], ["O", 0.8846, 0.1046, 0.6657], ["O", 0.3944, 0.5535, 0.7424], ["O", 0.8047, 0.389, 0.8486], ["Ge", 0.3757, 0.9478, 0.8157], ["Ba", 0.2639, 0.2861, 0.9195], ["O", 0.9091, 0.3458, 0.6981], ["O", 0.1525, 0.1653, 0.6546], ["O", 0.6637, 0.336, 0.6082], ["Ge", 0.2024, 0.3587, 0.6639], ["O", 0.0627, 0.5415, 0.8179], ["O", 0.4277, 0.5086, 0.8921], ["O", 0.1587, 0.0664, 0.784], ["O", 0.8281, 0.6719, 0.9641], ["O", 0.4124, 0.6717, 0.6038], ["O", 0.1795, 0.2829, 0.7527], ["Ge", 0.2299, 0.248, 0.784], ["O", 0.2127, 0.3362, 0.6987], ["O", 0.7613, 0.9789, 0.9191], ["Ba", 0.7026, 0.9143, 0.8223], ["Ba", 0.9891, 0.7226, 0.9161], ["Ge", 0.9786, 0.0197, 0.6713], ["O", 0.5126, 0.4885, 0.6085], ["O", 0.0598, 0.3737, 0.6531], ["O", 0.2771, 0.9908, 0.6468], ["Ge", 0.8175, 0.9314, 0.8882], ["O", 0.517, 0.5206, 0.9631], ["O", 0.0867, 0.5121, 0.9125], ["Ge", 0.6731, 0.6645, 0.952], ["Ge", 0.2362, 0.4225, 0.7303], ["Ge", 0.5289, 0.2515, 0.784], ["O", 0.4404, 0.8381, 0.8221], ["O", 0.9925, 0.0318, 0.9616], ["O", 0.7793, 0.1181, 0.9671], ["Ge", 0.964, 0.4257, 0.7299], ["Ge", 0.0223, 0.8349, 0.7145], ["Ba", 0.9895, 0.6419, 0.648], ["O", 0.2535, 0.9687, 0.7258], ["O", 0.1903, 0.797, 0.6079], ["O", 0.4891, 0.0005, 0.6092], ["O", 0.9722, 0.0322, 0.8303], ["O", 0.981, 0.2399, 0.9293], ["O", 0.7104, 0.0264, 0.7702], ["O", 0.4124, 0.3269, 0.7885], ["O", 0.976, 0.4813, 0.9633], ["Ge", 0.0167, 0.3378, 0.6178], ["Ge", 0.342, 0.8917, 0.6277], ["O", 0.656, 0.4089, 0.8003], ["O", 0.7371, 0.4661, 0.6856], ["Ge", 0.873, 0.07, 0.9458], ["O", 0.0333, 0.844, 0.7509], ["O", 0.1455, 0.5151, 0.7291], ["O", 0.5067, 0.1293, 0.8099], ["O", 0.465, 0.0115, 0.9611], ["Ge", 0.7706, 0.5561, 0.7173], ["Ge", 0.0766, 0.1986, 0.8417], ["O", 0.036, 0.9975, 0.7022], ["Ge", 0.4351, 0.0754, 0.7274], ["Ge", 0.8131, 0.5534, 0.853], ["Ge", 0.8083, 0.174, 0.687], ["Ge", 0.7592, 0.784, 0.6282], ["O", 0.3397, 0.177, 0.9618], ["O", 0.8266, 0.2286, 0.8085], ["O", 0.6717, 0.179, 0.6696], ["O", 0.2549, 0.8819, 0.7869], ["O", 0.7399, 0.8887, 0.6052], ["O", 0.8818, 0.5205, 0.7371], ["Ge", 0.7812, 0.2104, 0.7743], ["Ge", 0.9371, 0.3822, 0.8279], ["O", 0.8634, 0.191, 0.6085], ["O", 0.6366, 0.7948, 0.7354], ["O", 0.9325, 0.3044, 0.7556], ["O", 0.0747, 0.9968, 0.6067], ["O", 0.669, 0.4923, 0.8756], ["Ge", 0.2125, 0.0838, 0.6285], ["O", 0.8326, 0.7315, 0.713], ["O", 0.4997, 0.3073, 0.6548], ["O", 0.7058, 0.6586, 0.9178], ["O", 0.4919, 0.5132, 0.834], ["O", 0.2909, 0.9725, 0.843], ["O", 0.1645, 0.3324, 0.6066], ["O", 0.2038, 0.2351, 0.8659], ["O", 0.481, 0.1926, 0.9124], ["Ge", 0.4866, 0.1699, 0.947], ["O", 0.7787, 0.6393, 0.8259], ["O", 0.3557, 0.2025, 0.6076], ["O", 0.4006, 0.1295, 0.7592], ["O", 0.9644, 0.926, 0.8968], ["O", 0.1896, 0.4103, 0.9629], ["Ba", 0.7923, 0.2366, 0.8941], ["O", 0.3569, 0.5049, 0.6551], ["Ge", 0.609, 0.5346, 0.8092], ["Ge", 0.2057, 0.9666, 0.762], ["Ba", 0.2922, 0.5658, 0.8446], ["O", 0.7942, 0.0464, 0.8678], ["O", 0.0641, 0.7409, 0.693], ["Ge", 0.5711, 0.6273, 0.7489], ["O", 0.6162, 0.6537, 0.7836], ["O", 0.6396, 0.3072, 0.9619], ["O", 0.9674, 0.6749, 0.8669], ["O", 0.0087, 0.3121, 0.8517], ["O", 0.8155, 0.6768, 0.6119], ["O", 0.6149, 0.5069, 0.7354], ["O", 0.0138, 0.4887, 0.6077], ["Ba", 0.4342, 0.2401, 0.8571], ["Ge", 0.4364, 0.6699, 0.6381], ["O", 0.4975, 0.9588, 0.7285], ["Ge", 0.6031, 0.6028, 0.8872], ["Ge", 0.525, 0.3486, 0.6201], ["O", 0.3649, 0.777, 0.65], ["O", 0.6083, 0.7219, 0.6491], ["O", 0.508, 0.2233, 0.7075], ["O", 0.6774, 0.8165, 0.9638]]}, "structure_after_r2scan": {"lattice_angstrom": [[9.567, 5.524, 0.0], [-9.567, 5.524, 0.0], [0.0, 0.0, 49.15]], "sites_fractional": [["Ga", 0.004, 0.5008, 0.5703], ["Ga", 0.1678, 0.8283, 0.5713], ["Ga", 0.0077, 0.0011, 0.5715], ["Ga", 0.1697, 0.3339, 0.5694], ["Ga", 0.3401, 0.6661, 0.5701], ["Ga", 0.3352, 0.1682, 0.5681], ["Ga", 0.5001, 0.5006, 0.5713], ["Ga", 0.6721, 0.8389, 0.5702], ["Ga", 0.5001, 0.9996, 0.5721], ["Ga", 0.6711, 0.333, 0.5711], ["Ga", 0.8291, 0.6679, 0.5733], ["Ga", 0.8368, 0.1659, 0.5713], ["N", 0.172, 0.6652, 0.5575], ["N", 0.3323, 0.9988, 0.5582], ["N", 0.1694, 0.1673, 0.557], ["N", 0.336, 0.4982, 0.5569], ["N", 0.5046, 0.8376, 0.5576], ["N", 0.5039, 0.3343, 0.5575], ["N", 0.6659, 0.6673, 0.5582], ["N", 0.8432, 0.0043, 0.5574], ["N", 0.6681, 0.1649, 0.5587], ["N", 0.836, 0.504, 0.5592], ["N", 0.9999, 0.8289, 0.5589], ["N", 0.0016, 0.3339, 0.5569], ["Ga", 0.1675, 0.6663, 0.5181], ["Ga", 0.3332, 0.9992, 0.5182], ["Ga", 0.1662, 0.1666, 0.5176], ["Ga", 0.3339, 0.4997, 0.5178], ["Ga", 0.5009, 0.8344, 0.5182], ["Ga", 0.501, 0.3342, 0.518], ["Ga", 0.6667, 0.6667, 0.5185], ["Ga", 0.8353, 0.0013, 0.5182], ["Ga", 0.6668, 0.1661, 0.5187], ["Ga", 0.8338, 0.5013, 0.5188], ["Ga", 0.9995, 0.8323, 0.5188], ["Ga", 0.9999, 0.3332, 0.5179], ["N", 0.0, 0.5, 0.505], ["N", 0.1667, 0.8333, 0.505], ["N", 0.0, 0.0, 0.505], ["N", 0.1667, 0.3333, 0.505], ["N", 0.3333, 0.6667, 0.505], ["N", 0.3333, 0.1667, 0.505], ["N", 0.5, 0.5, 0.505], ["N", 0.6667, 0.8333, 0.505], ["N", 0.5, 0.0, 0.505], ["N", 0.6667, 0.3333, 0.505], ["N", 0.8333, 0.6667, 0.505], ["N", 0.8333, 0.1667, 0.505], ["Ga", 0.0, 0.5, 0.4652], ["Ga", 0.1667, 0.8333, 0.4652], ["Ga", 0.0, 0.0, 0.4652], ["Ga", 0.1667, 0.3333, 0.4652], ["Ga", 0.3333, 0.6667, 0.4652], ["Ga", 0.3333, 0.1667, 0.4652], ["Ga", 0.5, 0.5, 0.4652], ["Ga", 0.6667, 0.8333, 0.4652], ["Ga", 0.5, 0.0, 0.4652], ["Ga", 0.6667, 0.3333, 0.4652], ["Ga", 0.8333, 0.6667, 0.4652], ["Ga", 0.8333, 0.1667, 0.4652], ["N", 0.1667, 0.6667, 0.4521], ["N", 0.3333, 1.0, 0.4521], ["N", 0.1667, 0.1667, 0.4521], ["N", 0.3333, 0.5, 0.4521], ["N", 0.5, 0.8333, 0.4521], ["N", 0.5, 0.3333, 0.4521], ["N", 0.6667, 0.6667, 0.4521], ["N", 0.8333, 1.0, 0.4521], ["N", 0.6667, 0.1667, 0.4521], ["N", 0.8333, 0.5, 0.4521], ["N", 0.0, 0.8333, 0.4521], ["N", 1.0, 0.3333, 0.4521], ["Ga", 0.1667, 0.6667, 0.4123], ["Ga", 0.3333, 1.0, 0.4123], ["Ga", 0.1667, 0.1667, 0.4123], ["Ga", 0.3333, 0.5, 0.4123], ["Ga", 0.5, 0.8333, 0.4123], ["Ga", 0.5, 0.3333, 0.4123], ["Ga", 0.6667, 0.6667, 0.4123], ["Ga", 0.8333, 1.0, 0.4123], ["Ga", 0.6667, 0.1667, 0.4123], ["Ga", 0.8333, 0.5, 0.4123], ["Ga", 0.0, 0.8333, 0.4123], ["Ga", 1.0, 0.3333, 0.4123], ["N", 0.0, 0.5, 0.3993], ["N", 0.1667, 0.8333, 0.3993], ["N", 0.0, 0.0, 0.3993], ["N", 0.1667, 0.3333, 0.3993], ["N", 0.3333, 0.6667, 0.3993], ["N", 0.3333, 0.1667, 0.3993], ["N", 0.5, 0.5, 0.3993], ["N", 0.6667, 0.8333, 0.3993], ["N", 0.5, 0.0, 0.3993], ["N", 0.6667, 0.3333, 0.3993], ["N", 0.8333, 0.6667, 0.3993], ["N", 0.8333, 0.1667, 0.3993], ["Ga", 0.0, 0.5, 0.3595], ["Ga", 0.1667, 0.8333, 0.3595], ["Ga", 0.0, 0.0, 0.3595], ["Ga", 0.1667, 0.3333, 0.3595], ["Ga", 0.3333, 0.6667, 0.3595], ["Ga", 0.3333, 0.1667, 0.3595], ["Ga", 0.5, 0.5, 0.3595], ["Ga", 0.6667, 0.8333, 0.3595], ["Ga", 0.5, 0.0, 0.3595], ["Ga", 0.6667, 0.3333, 0.3595], ["Ga", 0.8333, 0.6667, 0.3595], ["Ga", 0.8333, 0.1667, 0.3595], ["N", 0.1667, 0.6667, 0.3465], ["N", 0.3333, 1.0, 0.3465], ["N", 0.1667, 0.1667, 0.3465], ["N", 0.3333, 0.5, 0.3465], ["N", 0.5, 0.8333, 0.3465], ["N", 0.5, 0.3333, 0.3465], ["N", 0.6667, 0.6667, 0.3465], ["N", 0.8333, 1.0, 0.3465], ["N", 0.6667, 0.1667, 0.3465], ["N", 0.8333, 0.5, 0.3465], ["N", 0.0, 0.8333, 0.3465], ["N", 1.0, 0.3333, 0.3465], ["H", 0.3333, 1.0, 0.3257], ["H", 0.1667, 0.1667, 0.3257], ["H", 0.3333, 0.5, 0.3257], ["H", 0.5, 0.8333, 0.3257], ["H", 0.6667, 0.6667, 0.3257], ["H", 0.6667, 0.1667, 0.3257], ["H", 0.8333, 0.5, 0.3257], ["H", 0.0, 0.8333, 0.3257], ["H", 1.0, 0.3333, 0.3257], ["Ga", 0.9891, 0.4907, 0.9988], ["Ga", 0.1674, 0.8364, 0.0064], ["Ga", 0.9962, 0.0053, 0.9982], ["Ga", 0.1639, 0.3393, 0.9984], ["Ga", 0.334, 0.6655, 0.0051], ["Ga", 0.3302, 0.1695, 0.9987], ["Ga", 0.5002, 0.4985, 1.0], ["Ga", 0.6663, 0.8311, 1.0], ["Ga", 0.4996, 0.004, 0.9976], ["Ga", 0.661, 0.3296, 0.998], ["Ga", 0.8296, 0.6643, 0.0003], ["Ga", 0.825, 0.1617, 0.0014], ["N", 0.1628, 0.6637, 0.0118], ["N", 0.3323, 0.003, 0.0135], ["N", 0.1644, 0.1711, 0.0116], ["N", 0.3332, 0.4998, 0.0135], ["N", 0.4984, 0.8362, 0.0121], ["N", 0.4966, 0.3319, 0.0131], ["N", 0.6649, 0.665, 0.0143], ["N", 0.8305, 0.9963, 0.0139], ["N", 0.6611, 0.1655, 0.0137], ["N", 0.8287, 0.4972, 0.0126], ["N", 0.9992, 0.8366, 0.0119], ["N", 0.9958, 0.3303, 0.0132], ["Ga", 0.1648, 0.6645, 0.0536], ["Ga", 0.3359, 0.0031, 0.0532], ["Ga", 0.1666, 0.1675, 0.0518], ["Ga", 0.3337, 0.498, 0.0533], ["Ga", 0.502, 0.8361, 0.0527], ["Ga", 0.5003, 0.3332, 0.0523], ["Ga", 0.666, 0.6662, 0.053], ["Ga", 0.8332, 0.9996, 0.0529], ["Ga", 0.666, 0.1672, 0.0526], ["Ga", 0.8314, 0.4985, 0.0522], ["Ga", 0.9975, 0.8342, 0.0529], ["Ga", 0.9995, 0.3322, 0.0525], ["N", 0.0, 0.5, 0.0659], ["N", 0.1667, 0.8333, 0.0659], ["N", 0.0, 0.0, 0.0659], ["N", 0.1667, 0.3333, 0.0659], ["N", 0.3333, 0.6667, 0.0659], ["N", 0.3333, 0.1667, 0.0659], ["N", 0.5, 0.5, 0.0659], ["N", 0.6667, 0.8333, 0.0659], ["N", 0.5, 0.0, 0.0659], ["N", 0.6667, 0.3333, 0.0659], ["N", 0.8333, 0.6667, 0.0659], ["N", 0.8333, 0.1667, 0.0659], ["Ga", 0.0, 0.5, 0.1057], ["Ga", 0.1667, 0.8333, 0.1057], ["Ga", 0.0, 0.0, 0.1057], ["Ga", 0.1667, 0.3333, 0.1057], ["Ga", 0.3333, 0.6667, 0.1057], ["Ga", 0.3333, 0.1667, 0.1057], ["Ga", 0.5, 0.5, 0.1057], ["Ga", 0.6667, 0.8333, 0.1057], ["Ga", 0.5, 0.0, 0.1057], ["Ga", 0.6667, 0.3333, 0.1057], ["Ga", 0.8333, 0.6667, 0.1057], ["Ga", 0.8333, 0.1667, 0.1057], ["N", 0.1667, 0.6667, 0.1187], ["N", 0.3333, 1.0, 0.1187], ["N", 0.1667, 0.1667, 0.1187], ["N", 0.3333, 0.5, 0.1187], ["N", 0.5, 0.8333, 0.1187], ["N", 0.5, 0.3333, 0.1187], ["N", 0.6667, 0.6667, 0.1187], ["N", 0.8333, 1.0, 0.1187], ["N", 0.6667, 0.1667, 0.1187], ["N", 0.8333, 0.5, 0.1187], ["N", 0.0, 0.8333, 0.1187], ["N", 1.0, 0.3333, 0.1187], ["Ga", 0.1667, 0.6667, 0.1585], ["Ga", 0.3333, 1.0, 0.1585], ["Ga", 0.1667, 0.1667, 0.1585], ["Ga", 0.3333, 0.5, 0.1585], ["Ga", 0.5, 0.8333, 0.1585], ["Ga", 0.5, 0.3333, 0.1585], ["Ga", 0.6667, 0.6667, 0.1585], ["Ga", 0.8333, 1.0, 0.1585], ["Ga", 0.6667, 0.1667, 0.1585], ["Ga", 0.8333, 0.5, 0.1585], ["Ga", 0.0, 0.8333, 0.1585], ["Ga", 1.0, 0.3333, 0.1585], ["N", 0.0, 0.5, 0.1715], ["N", 0.1667, 0.8333, 0.1715], ["N", 0.0, 0.0, 0.1715], ["N", 0.1667, 0.3333, 0.1715], ["N", 0.3333, 0.6667, 0.1715], ["N", 0.3333, 0.1667, 0.1715], ["N", 0.5, 0.5, 0.1715], ["N", 0.6667, 0.8333, 0.1715], ["N", 0.5, 0.0, 0.1715], ["N", 0.6667, 0.3333, 0.1715], ["N", 0.8333, 0.6667, 0.1715], ["N", 0.8333, 0.1667, 0.1715], ["Ga", 0.0, 0.5, 0.2114], ["Ga", 0.1667, 0.8333, 0.2114], ["Ga", 0.0, 0.0, 0.2114], ["Ga", 0.1667, 0.3333, 0.2114], ["Ga", 0.3333, 0.6667, 0.2114], ["Ga", 0.3333, 0.1667, 0.2114], ["Ga", 0.5, 0.5, 0.2114], ["Ga", 0.6667, 0.8333, 0.2114], ["Ga", 0.5, 0.0, 0.2114], ["Ga", 0.6667, 0.3333, 0.2114], ["Ga", 0.8333, 0.6667, 0.2114], ["Ga", 0.8333, 0.1667, 0.2114], ["N", 0.1667, 0.6667, 0.2244], ["N", 0.3333, 1.0, 0.2244], ["N", 0.1667, 0.1667, 0.2244], ["N", 0.3333, 0.5, 0.2244], ["N", 0.5, 0.8333, 0.2244], ["N", 0.5, 0.3333, 0.2244], ["N", 0.6667, 0.6667, 0.2244], ["N", 0.8333, 1.0, 0.2244], ["N", 0.6667, 0.1667, 0.2244], ["N", 0.8333, 0.5, 0.2244], ["N", 0.0, 0.8333, 0.2244], ["N", 1.0, 0.3333, 0.2244], ["H", 0.3333, 1.0, 0.2451], ["H", 0.1667, 0.1667, 0.2451], ["H", 0.3333, 0.5, 0.2451], ["H", 0.5, 0.8333, 0.2451], ["H", 0.6667, 0.6667, 0.2451], ["H", 0.6667, 0.1667, 0.2451], ["H", 0.8333, 0.5, 0.2451], ["H", 0.0, 0.8333, 0.2451], ["H", 1.0, 0.3333, 0.2451], ["O", 0.7545, 0.0405, 0.7156], ["O", 0.1504, 0.2858, 0.8118], ["O", 0.8925, 0.8607, 0.652], ["Ge", 0.6233, 0.937, 0.7383], ["Ba", 0.0119, 0.8362, 0.8312], ["Ge", 0.0657, 0.4225, 0.9409], ["O", 0.6623, 0.7563, 0.8707], ["O", 0.6342, 0.2484, 0.7641], ["Ge", 0.5813, 0.2685, 0.6801], ["O", 0.8726, 0.0968, 0.6668], ["O", 0.368, 0.5347, 0.746], ["O", 0.7742, 0.3564, 0.8527], ["Ge", 0.3367, 0.914, 0.8169], ["Ba", 0.258, 0.2855, 0.9188], ["O", 0.8883, 0.3263, 0.6994], ["O", 0.142, 0.1586, 0.6552], ["O", 0.6563, 0.3312, 0.6086], ["Ge", 0.1919, 0.3522, 0.6649], ["O", 0.0251, 0.5175, 0.8207], ["O", 0.4102, 0.5092, 0.8941], ["O", 0.1331, 0.0461, 0.7853], ["O", 0.8203, 0.6707, 0.9634], ["O", 0.4, 0.6629, 0.6043], ["O", 0.1454, 0.2605, 0.7527], ["Ge", 0.2014, 0.2269, 0.7835], ["O", 0.2004, 0.3298, 0.6996], ["O", 0.7662, 0.9723, 0.9191], ["Ba", 0.67, 0.8984, 0.8214], ["Ba", 0.9849, 0.7333, 0.9164], ["Ge", 0.9666, 0.0114, 0.6719], ["O", 0.5048, 0.4813, 0.6088], ["O", 0.0498, 0.3664, 0.6535], ["O", 0.266, 0.9832, 0.647], ["Ge", 0.7981, 0.9217, 0.8857], ["O", 0.5117, 0.5087, 0.9629], ["O", 0.1137, 0.5237, 0.9129], ["Ge", 0.6621, 0.6578, 0.9512], ["Ge", 0.2126, 0.407, 0.7318], ["Ge", 0.4921, 0.2241, 0.7858], ["O", 0.4046, 0.8065, 0.8224], ["O", 0.9923, 0.0276, 0.9609], ["O", 0.7842, 0.1203, 0.9659], ["Ge", 0.9399, 0.4111, 0.731], ["Ge", 0.0015, 0.8177, 0.7147], ["Ba", 0.9764, 0.6351, 0.6477], ["O", 0.2198, 0.9338, 0.7275], ["O", 0.1813, 0.793, 0.6079], ["O", 0.479, 0.9948, 0.6092], ["O", 0.9404, 0.0203, 0.8316], ["O", 0.9818, 0.2414, 0.9275], ["O", 0.6745, 0.015, 0.7707], ["O", 0.3852, 0.3076, 0.7843], ["O", 0.9731, 0.477, 0.9623], ["Ge", 0.0109, 0.3336, 0.6182], ["Ge", 0.3324, 0.8858, 0.6279], ["O", 0.5999, 0.3646, 0.8092], ["O", 0.7101, 0.4414, 0.6873], ["Ge", 0.8796, 0.074, 0.9446], ["O", 0.9991, 0.8252, 0.7512], ["O", 0.1215, 0.4988, 0.7303], ["O", 0.4686, 0.094, 0.8103], ["O", 0.4603, 0.0021, 0.9618], ["Ge", 0.7473, 0.5421, 0.7176], ["Ge", 0.0604, 0.1845, 0.8422], ["O", 0.0249, 0.9842, 0.7021], ["Ge", 0.4002, 0.0443, 0.7278], ["Ge", 0.7855, 0.5227, 0.8556], ["Ge", 0.787, 0.1545, 0.6887], ["Ge", 0.7493, 0.7796, 0.6282], ["O", 0.3334, 0.1675, 0.9615], ["O", 0.7974, 0.2075, 0.8101], ["O", 0.648, 0.1577, 0.6717], ["O", 0.2084, 0.8473, 0.7897], ["O", 0.7277, 0.8836, 0.6054], ["O", 0.8592, 0.5078, 0.7375], ["Ge", 0.7516, 0.1992, 0.776], ["Ge", 0.9076, 0.3556, 0.831], ["O", 0.8572, 0.1879, 0.6084], ["O", 0.6137, 0.7773, 0.7393], ["O", 0.901, 0.2877, 0.7567], ["O", 0.0652, 0.9956, 0.6071], ["O", 0.6352, 0.4687, 0.8764], ["Ge", 0.203, 0.0785, 0.629], ["O", 0.811, 0.7161, 0.711], ["O", 0.4823, 0.2911, 0.6549], ["O", 0.6934, 0.6529, 0.9169], ["O", 0.4676, 0.5091, 0.8359], ["O", 0.263, 0.9441, 0.8454], ["O", 0.1577, 0.327, 0.6067], ["O", 0.19, 0.2154, 0.8656], ["O", 0.4802, 0.1713, 0.9126], ["Ge", 0.4805, 0.1597, 0.9475], ["O", 0.7583, 0.6097, 0.8277], ["O", 0.3471, 0.1952, 0.6077], ["O", 0.3721, 0.0903, 0.7609], ["O", 0.9483, 0.9145, 0.8895], ["O", 0.1856, 0.4034, 0.963], ["Ba", 0.7471, 0.2054, 0.8983], ["O", 0.3461, 0.499, 0.6559], ["Ge", 0.5849, 0.5157, 0.8126], ["Ge", 0.1708, 0.9364, 0.764], ["Ba", 0.2629, 0.5534, 0.8486], ["O", 0.7461, 0.025, 0.8682], ["O", 0.0419, 0.7207, 0.6935], ["Ge", 0.5458, 0.6061, 0.7512], ["O", 0.6012, 0.6295, 0.7852], ["O", 0.6347, 0.2995, 0.9616], ["O", 0.937, 0.641, 0.8708], ["O", 0.9904, 0.2926, 0.8536], ["O", 0.8084, 0.6751, 0.6116], ["O", 0.5909, 0.4924, 0.7353], ["O", 0.0098, 0.4855, 0.6078], ["Ba", 0.4176, 0.2126, 0.8567], ["Ge", 0.426, 0.6631, 0.6385], ["O", 0.4744, 0.9378, 0.7267], ["Ge", 0.5833, 0.5919, 0.8868], ["Ge", 0.5153, 0.3403, 0.6207], ["O", 0.3566, 0.7721, 0.6503], ["O", 0.5984, 0.7143, 0.6491], ["O", 0.4674, 0.1911, 0.7074], ["O", 0.6581, 0.8046, 0.9635]]}, "definitions": "The barrier for holes is the channel's valence edge less the insulator's, and that for electrons is the insulator's conduction edge less the channel's. By our own rule, the glass's valence edge passes over one filled level for every 20 anions, which in oxides usually puts it 0.2 to 0.7 eV under the highest, and with nitrogen can put it further. Its conduction edge passes over up to as many empty levels that are spread over fewer than ten atoms.", "run_times": ["r²SCAN and HSE06 on the channel's crystal (4 atoms): 11 s on 16 vCPUs (Intel Xeon).", "melt, quench and vibrations of the glass with PET-MAD, 6 runs (112 atoms): 1,061 to 2,265 s each on 4 vCPUs (AMD EPYC, Intel Xeon).", "r²SCAN relaxation of the glass in the DFT code, 6 runs (112 atoms): 229 to 1,703 s each on 16 vCPUs (Intel Xeon).", "levels of the glass in the DFT code, once with HSE06 and twice with dielectric-dependent PBE0, 6 runs (112 atoms): 592 to 1,079 s each on 16 vCPUs (Intel Xeon).", "melt and quench of the insulator on the channel with PET-MAD, 10 runs (289 atoms): 813 to 1,792 s each on 16 vCPUs (AMD EPYC, Intel Xeon).", "r²SCAN relaxation of the stack in the DFT code, 10 runs (379 atoms): 456 to 1,455 s each on 16 vCPUs (Intel Xeon)."]}